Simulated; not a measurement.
{"formula": "Ag5Au2Bi", "space_group": "Immm", "property": "band gap", "method": {"name": "HSE06, without phonons or spin–orbit coupling, but for the values that name the coupling", "program": "dft", "known_error": "In our tests HSE06 closed several narrow gaps, of up to 0.3 eV, and an optical one of 0.75 eV. A zero can also be false where the real crystal has a lower symmetry."}, "values": {"band_gap_eV": 0.0, "band_gap_with_spin_orbit_eV": 0.0}, "structure": {"cell": {"a": 3.021, "b": 9.173, "c": 11.098}, "sites": [["Ag", "2a", 0, 0, 0], ["Ag", "8l", 0, 0.2757, 0.3682], ["Au", "4i", 0, 0, 0.2507], ["Bi", "2d", 0.5, 0, 0.5]], "relaxed_in": "r²SCAN", "starting_structure": "a calculated one from the Alexandria database"}, "ground_state": {"method": "r²SCAN", "program": "dft", "energy_above_hull_meV_per_atom": 105, "band_gap_eV": 0.0, "band_gap_with_spin_orbit_eV": 0.0, "magnetic_order": "none"}, "notes_on_the_results": {"notes": ["When HSE06 is made self-consistent with spin–orbit coupling, there is still no gap."]}, "run_times": {"this_property": ["HSE06 single point with band energies (8 atoms, 135 k-points, bands at 7 k-points): 22 s on 16 vCPUs (AMD EPYC).", "r²SCAN+SOC single point with band energies (8 atoms, 192 k-points, with a search for the band edges over many further k-points): 14 s on 16 vCPUs (AMD EPYC).", "HSE06+SOC single point with band energies (8 atoms, 135 k-points, bands at 5 k-points): 5.7 min on 32 vCPUs (Intel Xeon).", "Together these used 3.2 vCPU-hours."]}}